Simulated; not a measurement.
{"formula": "Mg14MnCu", "space_group": "P-6m2", "property": "magnetic ground state among collinear orders", "method": {"name": "r²SCAN", "program": "dft", "known_error": "On metals of V to Ni other than oxides and halides in our tests, it told rightly whether a magnet has a net moment or is an antiferromagnet in 82 of 96, made strong magnets' net moments 14% too large on average, and gave moments to 13 of 22 that have no magnetic order. Its competing phases and elements may have used any of our builds. Put on one zero, their energies agreed within 0.13 meV per atom in nine of ten, but about one magnetic run in fifty ended in another state."}, "notes": ["The moments are spins alone, and a site's is that within a sphere whose radius is about 0.4 of its atom's shortest bond.", "A label such as Mg2 counts that element's sites, in the structure's order.", "Moments that are too large can reverse the polarisation's sign, as they do in iron.", "In our tests r²SCAN made most magnetic metals' net moments too large, a few by over half. A weak moment can be several times too large, and even a large one may not be real."], "caution": "Some of these results are doubtful; see the notes after them.", "values": {"magnetic_order": "ferromagnetic", "kind_of_order_is_decided_in_this_method": true, "net_moment_μB_per_formula_unit": 3.96, "magnetisation_T": 0.14, "site_moments_μB": {"Mg2": -0.05, "Mn": 4.26}, "spin_polarisation_at_fermi_level_percent": -12, "list_of_orders": [{"order": "parallel spins", "energy_meV_per_magnetic_atom": 0}, {"order": "spins opposed in 2/3 of the Mn–Mn pairs at 6.24 Å and none at 9.94 Å", "energy_meV_per_magnetic_atom": 27}, {"order": "spins opposed in none of the Mn–Mn pairs at 6.24 Å and half at 9.94 Å", "energy_meV_per_magnetic_atom": 30}, {"order": "spins opposed in 2/3 of the Mn–Mn pairs at 6.24 Å and all at 9.94 Å", "energy_meV_per_magnetic_atom": 44}]}, "structure": {"cell": {"a": 6.235, "c": 9.956}, "sites": [["Mg", "2g", 0, 0, 0.2473], ["Mg", "3j", 0.8318, 0.1682, 0], ["Mg", "3k", 0.8348, 0.1652, 0.5], ["Mg", "6n", 0.4943, 0.5057, 0.2543], ["Mn", "1c", "1/3", "2/3", 0], ["Cu", "1d", "1/3", "2/3", 0.5]], "relaxed_in": "r²SCAN", "starting_structure": "a calculated one from the Alexandria database"}, "ground_state": {"method": "r²SCAN", "program": "dft", "energy_above_hull_meV_per_atom": 61}, "notes_on_the_results": {"notes": ["By their coarse meshes of k-points, the list's energies can be several meV off.", "The polarisation is averaged over about 0.1 eV, and is negative since it favours the minority spin.", "This is the lowest state found from five collinear starts. The list's distances and energies, per Mn, are from rougher runs with fewer k-points, on the structure relaxed from parallel spins. With the two compared states relaxed and with the full k-points, the best other state lies 26 meV per Mn higher. The list leaves out further states, from +52 up."]}}